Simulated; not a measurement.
{"formula": "InIrS", "space_group": "Pmn2_1", "property": "refractive index and optical absorption", "method": {"name": "r²SCAN by independent particles, moved to HSE06's gap, without excitons, local fields, phonons or spin–orbit coupling", "program": "dft", "known_error": "In our tests on 54 crystals with direct gaps over 1.2 eV, it missed the refractive index measured below the gap by 3% on average, while Abbe numbers were about a quarter too high, and absorption near the edge was often only half the measured."}, "notes": ["If p, d or f levels of Ir form a band edge, spin–orbit coupling mixes them, which can brighten a weak or forbidden transition, though not one that parity forbids, and can shrink the spread between polarisations.", "The onsets share the error of HSE06's gap. In our tests on nine compounds of Pd, Pt or Ir without moments, none an oxide, fluoride or chloride, HSE06 missed the measured gap by 0.3 eV on average, either way.", "Coordinates of k are in the reciprocal axes of the conventional cell."], "caution": "Some of these results are doubtful; see the notes after them.", "values": {"refractive_index_at_long_wavelengths": 3.94, "electronic_permittivity": 15.6, "refractive_index_at_589_nm": 4.54, "refractive_index_at_589_nm_by_polarisation": {"along a": 4.0, "along b": 4.84, "along c": 4.81}, "birefringence_at_long_wavelengths": 0.232, "birefringence_at_589_nm": 0.835, "abbe_number": null, "onset_of_direct_absorption_at_1_per_μm_eV": 1.23, "onset_above_band_gap_eV": 0.33, "onset_of_direct_absorption_at_10_per_μm_eV": 1.67, "direct_absorption_at_589_nm_per_μm": 30, "efficiency_of_an_ideal_solar_cell_0.5_μm_thick_by_direct_absorption_percent": 21.3}, "structure": {"cell": {"a": 8.983, "b": 6.479, "c": 5.708}, "sites": [["In", "2a", 0, 0.0972, 0], ["In", "4b", 0.164, 0.5953, 0.1835], ["Ir", "2a", 0, 0.7424, 0.8012], ["Ir", "4b", 0.1668, 0.2253, 0.3658], ["S", "2a", 0, 0.3541, 0.647], ["S", "4b", 0.1782, 0.8683, 0.5438]], "relaxed_in": "r²SCAN", "starting_structure": "a calculated one from the Alexandria database"}, "ground_state": {"method": "r²SCAN", "program": "dft", "energy_above_hull_meV_per_atom": 42, "magnetic_order": "none"}, "notes_on_the_results": {"notes": ["Every transition is moved up by 0.53 eV, which makes the least direct gap 1.21 eV, as in HSE06. The band gap in HSE06 is 0.90 eV, and without phonons nothing is absorbed between the two.", "The transition across r²SCAN's least direct gap, at a point near k = (0.28, 0.49, 0), is weak: its Kane energy 2|p|²/m is 0.15 eV, as a mean over polarisations (0.00 along a, 0.43 along b and 0.00 along c). The first transition at that point whose mean Kane energy is 1 eV or more lies 1.55 eV higher.", "Some polarisation reaches 1 per μm at 1.21 eV, and at 1.33 eV all of them do, a spread of 0.12 eV. By axis, it is first reached at 1.33 eV along a, 1.21 eV along b and 1.26 eV along c.", "Up to 8 eV, the mean ε₂, smoothed by 0.1 eV, has peaks of 14 at 2.3 eV and 17 at 3.4 eV.", "Light of 589 nm lies above the direct gap, so the index there is the real part of a complex one, which we haven't tested and which can change fast with the wavelength. The mean index doesn't rise from 656 nm to 486, where it is 4.74 and 3.88, so it has no Abbe number.", "Sunlight (AM1.5G) offers 52.1 mA/cm² above the band gap of 0.90 eV, of which a film 500 nm thick on a mirror, with no reflection at its front, absorbs 38.2 by direct transitions. With only the radiative loss of a perfect absorber with that gap, a film's efficiency would be 21.3%. With so indirect a gap a real film also absorbs with a phonon's help, as silicon does, and could be far more efficient.", "Spin–orbit coupling, which is left out, narrows the least direct gap by 0.23 eV, and may move the onsets by as much.", "The remaining notes are on the crystal's structure and ground state.", "In r²SCAN, a gap as narrow as this crystal's is often half the real one, or less."]}, "run_times": {"this_property": ["HSE06 single point with band energies (18 atoms, 75 k-points, bands at 7 k-points): 1.9 min on 16 vCPUs (Intel Xeon).", "HSE06 single point (18 atoms, 75 k-points): 27 s on 16 vCPUs (AMD EPYC).", "r²SCAN single point with independent-particle optics (18 atoms, 96 k-points, 48-point k-mesh for the optics, 204 bands, k·p interpolation between the k-points): 4.0 min on 4 vCPUs (Intel Xeon).", "r²SCAN single point with independent-particle optics (18 atoms, 96 k-points, 1 k-point for the optics, 55 empty bands): 2.0 min on 4 vCPUs (Intel Xeon).", "Together these used 62 vCPU-minutes."]}}